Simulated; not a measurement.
{"formula": "Mg3AgBi", "space_group": "P2_1/m", "property": "Bader charges", "method": {"name": "r²SCAN, with Bader's analysis of the density", "program": "our DFT code", "known_error": "In our tests on over 100 crystals, our DFT code's and VASP's mean charges of an element differed by 0.01 e in the median, and by about 0.3 e at most, in perchlorates, where our DFT code's match a calculation with all the electrons."}, "notes": ["Sites are numbered by element in the order of the structure's list, and are given only where an element's atoms differ by 0.05 e or more.", "A Bader charge is not an oxidation state: in a salt it's usually smaller, and in an alloy it also counts how the atoms share the space.", "Our own script averages the atoms' charges, and gives any maximum of the density on a bond between two like atoms of a non-metal or metalloid to those atoms.", "Electrons between the atoms, as in an electride, count as an atom's unless the density has a maximum there.", "The values leave out spin–orbit coupling."], "structure": {"cell": {"a": 7.396, "b": 4.482, "c": 7.53, "beta": 109.93}, "sites": [["Mg", "2e", 0.0085, 0.25, 0.1962], ["Mg", "2e", 0.3371, 0.25, 0.9522], ["Mg", "2e", 0.6723, 0.25, 0.3739], ["Ag", "2e", 0.0705, 0.25, 0.6082], ["Bi", "2e", 0.6804, 0.25, 0.7856]], "relaxed_in": "r²SCAN", "starting_structure": "a calculated one from the Alexandria database"}, "values": {"mean_charges_e": {"Mg": 1.42, "Ag": -1.94, "Bi": -2.33}, "charges_of_unlike_sites_e": {"Mg1": 1.47, "Mg2": 1.39, "Mg3": 1.41}, "mean_basin_volumes_Å3": {"Mg": 8.7, "Ag": 35.8, "Bi": 55.4}}, "ground_state": {"method": "r²SCAN", "program": "our DFT code", "energy_above_hull_meV_per_atom": 107, "magnetic_order": "none"}, "run_times": {"this_property": ["Our DFT code, r²SCAN single point with Bader charges (10 atoms, 384 k-points): 26 s on 16 vCPUs (Intel Xeon)."]}}